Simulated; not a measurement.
{"formula": "K3Na2CuF9", "space_group": "P2_1/m", "property": "relaxed structure and formation energy", "method": {"name": "r²SCAN", "program": "dft", "known_error": "On oxides and halides in our tests, it missed measured formation enthalpies by 0.07 eV per atom and volumes by 1% on average. Its competing phases and elements may have used any of our builds. Put on one zero, their energies agreed within 0.13 meV per atom in nine of ten, but about one magnetic run in fifty ended in another state."}, "notes": ["The hull is built from a list of measured and predicted phases of these elements, in the same method. Most of those were relaxed by a learned potential and then loosely by DFT, which in a few left the potential's cell as it was.", "In our tests the cohesive energies of 22 transition metals missed by 0.4 eV per atom on average, and a compound carries its elements' errors in proportion.", "The states at the Fermi level are averaged over about 0.1 eV.", "A label such as K1 counts that element's sites, in the structure's order.", "The formation energy is relative to bcc K, bcc Na, fcc Cu and F₂ molecules.", "Our list of phases has no other structure of this formula, so none was compared.", "Without a U, r²SCAN can turn an insulating oxide or halide with moments into a metal.", "r²SCAN can give a metal moments that are too large, or that the real one lacks, and can choose the wrong order."], "caution": "Some of these results are doubtful; see the notes after them.", "structure": {"cell": {"a": 7.467, "b": 5.783, "c": 19.933, "beta": 90.97}, "sites": [["K", "2e", 0.0004, 0.25, 0.3725], ["K", "2e", 0.0001, 0.25, 0.8726], ["K", "2e", 0.3407, 0.25, 0.0413], ["K", "2e", 0.3431, 0.25, 0.5415], ["K", "2e", 0.6706, 0.25, 0.713], ["K", "2e", 0.6724, 0.25, 0.2123], ["Na", "2e", 0.181, 0.25, 0.704], ["Na", "2e", 0.1823, 0.25, 0.2042], ["Na", "2e", 0.8029, 0.25, 0.5402], ["Na", "2e", 0.8036, 0.25, 0.04], ["Cu", "2e", 0.4937, 0.25, 0.8733], ["Cu", "2e", 0.4945, 0.25, 0.3731], ["F", "2a", 0, 0, 0], ["F", "2c", 0, 0, 0.5], ["F", "2e", 0.0356, 0.25, 0.1049], ["F", "2e", 0.038, 0.25, 0.6033], ["F", "2e", 0.366, 0.25, 0.7915], ["F", "2e", 0.3676, 0.25, 0.2913], ["F", "2e", 0.6214, 0.25, 0.9557], ["F", "2e", 0.6217, 0.25, 0.4557], ["F", "4f", 0.001, 0.5006, 0.2501], ["F", "4f", 0.3391, 0.0204, 0.9064], ["F", "4f", 0.3395, 0.0201, 0.4062], ["F", "4f", 0.3505, 0.5214, 0.6594], ["F", "4f", 0.3516, 0.5214, 0.1594]], "relaxed_in": "r²SCAN", "before_relaxation": {"source": "a calculated one from the Alexandria database", "space_group": "P-3m1", "cell": {"a": 5.963, "c": 7.459}, "sites": [["K", "1a", 0, 0, 0], ["K", "2d", "1/3", "2/3", 0.3025], ["Na", "2d", "1/3", "2/3", 0.8145], ["Cu", "1b", 0, 0, 0.5], ["F", "3e", 0.5, 0, 0], ["F", "6i", 0.1502, 0.8498, 0.6466]]}}, "values": {"formation_energy_eV_per_atom": -2.494, "energy_above_hull_meV_per_atom": 44, "cohesive_energy_eV_per_atom": 3.59, "band_gap_eV": 0.0, "states_at_fermi_level_per_eV_per_atom": 0.43, "unenhanced_sommerfeld_coefficient_mJ_per_K2_per_mol_of_atoms": 1.02, "density_g_per_cm3": 3.07, "volume_Å3_per_atom": 14.34, "magnetic_order": "ferrimagnetic", "kind_of_order_is_decided_in_this_method": true, "net_moment_μB_per_formula_unit": 0.18, "dimensions_of_bonding": 3, "is_polar": false, "nearest_neighbours_Å": {"Cu–F": 1.87, "Na–F": 2.14, "K–F": 2.61}, "neighbours": {"K1 and K2": "12 F at 2.84 to 3.30 Å [distorted KF₁₂ cuboctahedron]", "K3 and K4": "12 F at 2.61 to 3.04 Å [KF₁₂ cuboctahedron]", "K5": "11 F at 2.78 to 3.04 Å [1 more F at 3.54 Å]", "K6": "12 F (11 at 2.79 to 3.04 and 1 at 3.48 Å) and 3 Cu (1 at 3.49 and 2 at 3.57 Å) [KF₁₂ cuboctahedron]", "Na1 and Na2": "6 F at 2.19 to 2.26 Å [NaF₆ octahedron, angles 82 to 95°]", "Na3 and Na4": "6 F at 2.14 to 2.22 Å [NaF₆ octahedron, angles 71 to 98°]", "Cu1 and Cu2": "6 F at 1.87 to 1.89 Å [CuF₆ octahedron]", "F1, F2 and F9": "2 Na at 2.19 to 2.22 Å (180° apart) and 4 K at 2.84 to 3.04 Å", "F3": "2 Na at 2.14 and 2.25 Å (155° apart) and 4 K (1 at 2.63, 2 at 2.94 and 1 at 3.48 Å)", "F4": "2 Na at 2.14 and 2.26 Å (153° apart) and 3 K (1 at 2.61 and 2 at 2.95 Å)", "F5, F6, F10, F11, F12 and F13": "1 Cu at 1.87 to 1.89 Å, 1 Na at 2.18 to 2.21 Å and 4 K at 2.78 to 3.21 Å", "F7 and F8": "1 Cu at 1.88 to 1.89 Å, 1 Na at 2.14 Å and 4 K (3 at 2.72 to 2.91 and 1 at 3.30 Å)"}, "shortest_distances_of_other_pairs_Å": {"K–Na": 3.43, "K–Cu": 3.48, "K–K": 3.99}, "lowest_mixture_of_other_formulas": [{"formula": "K2NaCuF6", "space_group": "Fm-3m", "share_of_atoms": 0.667, "formation_energy_eV_per_atom": -2.602, "structure_is_from": "the Materials Project"}, {"formula": "KF2", "space_group": "I4/mmm", "share_of_atoms": 0.2, "formation_energy_eV_per_atom": -2.048, "structure_is_from": "our own calculations"}, {"formula": "NaF", "space_group": "Fm-3m", "share_of_atoms": 0.133, "formation_energy_eV_per_atom": -2.951, "structure_is_from": "the Materials Project"}], "energy_above_that_mixture_meV_per_atom": 44}, "notes_on_the_results": {"notes": ["DFT reaches this structure both by itself and after a learned potential has taken the relaxation's first steps. No distortion of lower symmetry was looked for, except any that an order of spins or orbitals brings, so the crystal may be unstable against one.", "The crystal's relaxation began in space group P-3m1 with 15 atoms in the primitive cell, and didn't keep that symmetry.", "Through its 6 F, each Na shares corners with 3 Na (Na–F–Na 153 to 180°) and 3 Cu. Through its 6 F, each Cu shares corners with 6 Na. That count leaves out K.", "Against the structure on which the magnetic orders were first compared, the lowest one's relaxation strains the crystal by up to 1.3% and shifts atoms by up to 0.52 Å.", "Its Fermi level lies about 0.1 eV below a gap of about 2.0 eV, with 4 holes between them for every 60 atoms."]}, "run_times": {"relaxation_and_ground_state": ["The learned potential PET-MAD, first guess at the structure, which DFT may not use (15 atoms): 16 s on 4 vCPUs (AMD EPYC).", "r²SCAN single point, 9 runs (15 atoms): from 8 s (100 k-points, light settings) to 31 s (4×4×4 k-mesh, spin-polarised) on 4 vCPUs, summing to 2.3 min.", "r²SCAN single point, 8 runs (spin-polarised): from 6 s (30 atoms, 50 k-points, light settings) to 1.8 min (60 atoms, 120 k-points) on 16 vCPUs, summing to 5.4 min.", "r²SCAN relaxation, 5 runs (spin-polarised): from 8 s (15 atoms, 100 k-points, 5 steps) to 4.2 min (60 atoms, 48 k-points, 10 steps) on 16 vCPUs (AMD EPYC), summing to 8.7 min.", "r²SCAN single point with band energies, 2 runs (60 atoms, 120 k-points, spin-polarised): 2.6 min (bands at 46 k-points) and 4.6 min (bands at 99 k-points) on 16 vCPUs (AMD EPYC).", "Together these used 5.9 vCPU-hours."]}}